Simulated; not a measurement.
{"material": "Li3Pd", "space_group": "Fm-3m (225)", "method": "Plane-wave PAW DFT in our DFT code, on a perfect, fully ordered crystal, which may really be disordered, or stable only at another pressure or temperature. The main method, r²SCAN, relaxed it at 0 K within its space group, and searched its primitive cell for a lower electronic or magnetic state. Its Fermi surface is in r²SCAN, PBEsol, LAK (the meta-GGA of Lebeda, Aschebrock and Kümmel), HSE06 and r²SCAN with spin–orbit coupling, all from that structure and any moments, with no further search. Spin–orbit coupling is left out unless it's named. The interpolated bands were cut into sheets at a row of energies, for a thermal mean at 295 K, and Chambers's formula was summed over the electrons' semiclassical orbits on them, without magnetic breakdown. Except in any section on phonons, the scattering isn't calculated. Every state is assumed to have either the same mean free path λ or the same relaxation time, whose size then cancels from the weak-field Hall coefficient. In HSE06 and r²SCAN with spin–orbit coupling the sheets are the program's coarser ones, since the run with the usual ones failed. The Hall tensors for assumed scattering in HSE06 and r²SCAN with spin–orbit coupling, at 295 K, and any bands' parts of them, come instead from further runs, in which our own code summed the weak-field limit of Chambers's formula over the sheets' triangles, with no orbits. Those sheets were cut at the usual accuracy, though in HSE06 and r²SCAN with spin–orbit coupling without the program's optional refinement.", "definitions": "The Hall tensor R is that of E = (R B) × J, and is negative for electrons. Its mean is a third of its trace. The Hall density is 1/|eR|, from that mean, and counts the carriers only for a single round pocket. ρλ is the resistivity times an equal path, and its mean is that of the mean conductivity. The Hall mobility is the size of the mean R over the mean resistivity, so in an anisotropic metal it mixes directions. It's left out where the anisotropy is extreme, or puts it above the mobility for every choice of axes. The ballistic conductance is per area of the named plane. x lies along a, y in the plane of a and b, and z at right angles to both.", "tests": "Our tests, as shares of a Hall tensor's largest component (or of 0.5e-10 m³/C, if that is more), for assumed scattering: in the main method, finer meshes and sheets moved about 4,000 metals' tensors at 0 K by a median 0.3%, about one in 100 by over 10%, and the worst by 56%. Our own sum over the triangles stands in for the orbits where the usual sheets failed, where ρλ differs over tenfold between directions, or where the tensors at 0 and 295 K lie very far apart. In PBEsol, VASP with BoltzTraP2 repeated 131 cells of up to 8 atoms within a median 2.5% for equal paths and 5% for equal times, though a tenth were over about 20% off, and the worst 73%. The finer settings moved the mean transverse magnetoresistance at 100 T nm by a median 0.3% of itself and up to 20%, where it's over 0.001%. HSE06's k-mesh is twice as coarse as the others', and neither it nor the phonons' meshes were tested.", "lab_check": "Our Hall coefficients missed their lab check, which was fixed beforehand for equal paths. In 15 nonmagnetic compounds at room temperature, two of them silicides and none an aluminide, the main method's differed from the measured ones by a median 59%, with one sign wrong, and 5 of 14 elements' signs were wrong too. For equal times the compounds' differed by 57%, with no sign wrong. With the phonons' own scattering they differed by 39%, with no sign wrong, in the 14 that gave a value. Most of the measurements are of films or were read off figures, and three doubtful ones were left out. Other studies of three of our worst misses, which we looked for only afterwards, differ from those used by up to tenfold and lie nearer to ours, so these figures may overstate our errors up to twofold.", "series": ["The Li–Pd system: Hall coefficients", "Crystals in Fm-3m with 1+2 Li and 1 X in the primitive cell: Hall coefficients"], "with_the_phonons'_scattering": {"method": "The linearised Boltzmann equation was solved at 295 K, at each functional's own 0 K lattice and without spin–orbit coupling, with harmonic phonons and their couplings from density-functional perturbation theory. It leaves out thermal expansion, anharmonicity, defects and all other scattering. The mean free path is ρλ over the resistivity, averaged over three axes.", "by_method": {"r²SCAN": {"Hall_coefficient_1e-10_m3_C": 0.884, "resistivity_uohm_cm": 10.6, "mean_free_path_nm": 12.3, "Hall_mobility_cm2_V_s": 8.3, "cell_lengths_A": [6.142, 6.142, 6.142]}, "PBEsol": {"Hall_coefficient_1e-10_m3_C": 0.827, "resistivity_uohm_cm": 9.9, "mean_free_path_nm": 13.1, "Hall_mobility_cm2_V_s": 8.3, "cell_lengths_A": [6.101, 6.101, 6.101]}, "RPBE": {"Hall_coefficient_1e-10_m3_C": 0.774, "resistivity_uohm_cm": 10.5, "mean_free_path_nm": 13.0, "Hall_mobility_cm2_V_s": 7.4, "cell_lengths_A": [6.273, 6.273, 6.273]}}, "the_resistivity's_lab_check": "This method missed its lab check. At room temperature the main method differed from the measured phonon-limited resistivities of 10 compounds by a factor of 1.6 on average (7 too low). Studies of one compound can differ by 70%. It differed from 16 less certain values, most of which include defects' resistance, by a factor of 1.9 on average (15 too low)."}, "Hall_coefficient_at_295_K_for_assumed_scattering_1e-10_m3_C": {"r²SCAN": {"equal_mean_free_paths": 2.68, "equal_relaxation_times": 0.473}, "PBEsol": {"equal_mean_free_paths": 2.63, "equal_relaxation_times": 0.461}, "LAK": {"equal_mean_free_paths": 2.71, "equal_relaxation_times": 0.512}, "HSE06": {"equal_mean_free_paths": 2.77, "equal_relaxation_times": 0.456}, "r²SCAN with spin–orbit coupling": {"equal_mean_free_paths": 2.67, "equal_relaxation_times": 0.421}}, "its_mean_for_equal_paths": {"sign": "All 5 methods with a value have it positive, though they share that assumption.", "range_across_methods_1e-10_m3_C": 0.14, "as_percent_of_their_mean_size": 5.2}, "from_that_mean": {"r²SCAN": {"sign": "as of holes", "Hall_density_1e22_per_cm3": 2.33, "Hall_density_per_atom": 0.338, "Hall_mobility_for_each_nm_of_path_cm2_V_s": 2.05}, "PBEsol": {"sign": "as of holes", "Hall_density_1e22_per_cm3": 2.37, "Hall_density_per_atom": 0.344, "Hall_mobility_for_each_nm_of_path_cm2_V_s": 2.01}, "LAK": {"sign": "as of holes", "Hall_density_1e22_per_cm3": 2.3, "Hall_density_per_atom": 0.333, "Hall_mobility_for_each_nm_of_path_cm2_V_s": 2.04}, "HSE06": {"sign": "as of holes", "Hall_density_1e22_per_cm3": 2.25, "Hall_density_per_atom": 0.326, "Hall_mobility_for_each_nm_of_path_cm2_V_s": 2.09}, "r²SCAN with spin–orbit coupling": {"sign": "as of holes", "Hall_density_1e22_per_cm3": 2.34, "Hall_density_per_atom": 0.339, "Hall_mobility_for_each_nm_of_path_cm2_V_s": 2.02}}, "by_band_in_r²SCAN_for_equal_paths": {"about": "The bands near the Fermi level, upwards in energy, but for those with next to no part. Two that a screw axis sticks together on a face of the zone count as one.", "bands": [{"percent_of_the_conductivity": 99.8, "part_of_the_mean_Hall_coefficient_1e-10_m3_C": 2.8}, {"percent_of_the_conductivity": 0.2, "part_of_the_mean_Hall_coefficient_1e-10_m3_C": -0.123}]}, "magnetoresistance": {"about": "The rise of the resistivity in a field, in % and to no finer than 0.001, for equal paths. It depends only on the field times the path. A mean is over fields and currents along x, y and z. These values have no lab check.", "transverse_mean": {"r²SCAN": {"100 T nm": 1.3, "1000 T nm": 23.0}, "PBEsol": {"100 T nm": 1.3, "1000 T nm": 23.0}, "LAK": {"100 T nm": 1.4, "1000 T nm": 23.0}, "HSE06": {"100 T nm": 1.5, "1000 T nm": 23.0}, "r²SCAN with spin–orbit coupling": {"100 T nm": 1.2, "1000 T nm": 23.0}}, "longitudinal_mean": {"r²SCAN": {"100 T nm": 0.35, "1000 T nm": 5.2}, "PBEsol": {"100 T nm": 0.35, "1000 T nm": 5.2}, "LAK": {"100 T nm": 0.32, "1000 T nm": 4.6}, "HSE06": {"100 T nm": 0.33, "1000 T nm": 4.6}, "r²SCAN with spin–orbit coupling": {"100 T nm": 0.33, "1000 T nm": 5.0}}}, "Fermi_surface": {"r²SCAN": {"rho_lambda_1e-16_ohm_m2": 13.1, "mean_speed_1e5_m_s": 9.0, "ballistic_conductance_1e15_S_m2": {"(001)": 0.594, "(110)": 0.547, "(111)": 0.585}}, "PBEsol": {"rho_lambda_1e-16_ohm_m2": 13.1, "mean_speed_1e5_m_s": 8.34, "ballistic_conductance_1e15_S_m2": {"(001)": 0.594, "(110)": 0.547, "(111)": 0.585}}, "LAK": {"rho_lambda_1e-16_ohm_m2": 13.3, "mean_speed_1e5_m_s": 9.37, "ballistic_conductance_1e15_S_m2": {"(001)": 0.59, "(110)": 0.54, "(111)": 0.576}}, "HSE06": {"rho_lambda_1e-16_ohm_m2": 13.3, "mean_speed_1e5_m_s": 10.2, "ballistic_conductance_1e15_S_m2": {"(001)": 0.588, "(110)": 0.539, "(111)": 0.576}}, "r²SCAN with spin–orbit coupling": {"rho_lambda_1e-16_ohm_m2": 13.2, "mean_speed_1e5_m_s": 8.94, "ballistic_conductance_1e15_S_m2": {"(001)": 0.59, "(110)": 0.543, "(111)": 0.581}}}, "at_0_K": {"Hall_coefficient_1e-10_m3_C": {"r²SCAN": {"equal_mean_free_paths": 2.83, "equal_relaxation_times": 0.506}}, "largest_change_of_a_component_with_finer_meshes_and_sheets_in_r²SCAN": {"equal_mean_free_paths": {"1e-10_m3_C": 0.007, "percent_of_the_largest_component": 0.2}, "equal_relaxation_times": {"1e-10_m3_C": 0.002, "percent_of_the_largest_component": 0.4}}}, "copper_calculated_likewise": {"Hall_coefficient_at_295_K_1e-10_m3_C": {"with_the_phonons'_scattering": {"r²SCAN": -0.399, "PBEsol": -0.389, "RPBE": -0.477}, "equal_mean_free_paths": {"r²SCAN": -0.357, "PBEsol": -0.358, "LAK": -0.35, "HSE06": -0.375}, "equal_relaxation_times": {"r²SCAN": -0.452, "PBEsol": -0.453, "LAK": -0.444, "HSE06": -0.472}}, "transverse_magnetoresistance_at_100_T_nm_percent": {"r²SCAN": 0.027, "PBEsol": 0.027, "LAK": 0.027, "HSE06": 0.028}}, "structure_in_r²SCAN": {"conventional_cell": {"lengths_A": [6.1421, 6.1421, 6.1421], "angles_deg": [90.0, 90.0, 90.0]}, "primitive_vectors_A": [[0.0, 3.0711, 3.0711], [3.0711, 0.0, 3.0711], [3.0711, 3.0711, 0.0]], "fractional_sites": [["Li", 0.0, 0.0, 0.0], ["Li", 0.25, 0.25, 0.25], ["Li", 0.75, 0.75, 0.75], ["Pd", 0.5, 0.5, 0.5]]}, "run_times": ["r²SCAN relaxation of the crystal, with a search for lower electronic states, in our DFT code (4 atoms): 24 s on 32 vCPUs (Intel Xeon).", "r²SCAN Fermi sheets at 295 K, with their orbits in a magnetic field, in our DFT code (4 atoms): 409 s on 16 vCPUs (AMD EPYC 9755).", "r²SCAN Fermi sheets at 0 K, with their orbits in a magnetic field, in our DFT code, 2 runs (4 atoms): 10 to 24 s each on 16 vCPUs (Intel Xeon).", "PBEsol Fermi sheets at 295 K, with their orbits in a magnetic field, in our DFT code (4 atoms): 185 s on 16 vCPUs (AMD EPYC 9755).", "LAK Fermi sheets at 295 K, with their orbits in a magnetic field, in our DFT code (4 atoms): 133 s on 16 vCPUs (AMD EPYC 9755).", "HSE06 Fermi sheets at 295 K, with their orbits in a magnetic field, in our DFT code, in which at least one calculation stopped for want of memory: 107 s on 16 vCPUs (Intel Xeon).", "HSE06 Fermi sheets at 295 K, with their orbits in a magnetic field, in our DFT code (4 atoms): 47 s on 16 vCPUs (Intel Xeon).", "r²SCAN with spin–orbit coupling Fermi sheets at 295 K, with their orbits in a magnetic field, in our DFT code, in which at least one calculation stopped for want of memory: 30 s on 16 vCPUs (AMD EPYC).", "r²SCAN with spin–orbit coupling Fermi sheets at 295 K, with their orbits in a magnetic field, in our DFT code (4 atoms): 31 s on 16 vCPUs (Intel Xeon).", "r²SCAN phonons and their Hall coefficient, in our DFT code (4 atoms): 414 s on 32 vCPUs (AMD EPYC).", "PBEsol relaxation of the crystal, with a search for lower electronic states, in our DFT code (4 atoms): 36 s on 32 vCPUs (Intel Xeon).", "PBEsol phonons and their Hall coefficient, in our DFT code (4 atoms): 339 s on 32 vCPUs (Intel Xeon).", "RPBE relaxation of the crystal, with a search for lower electronic states, in our DFT code (4 atoms): 40 s on 32 vCPUs (Intel Xeon).", "RPBE phonons and their Hall coefficient, in our DFT code (4 atoms): 322 s on 32 vCPUs (AMD EPYC).", "HSE06 Fermi sheets at 295 K, for the sum over their triangles, in our DFT code (4 atoms): 29 s on 16 vCPUs (AMD EPYC).", "r²SCAN with spin–orbit coupling Fermi sheets at 295 K, for the sum over their triangles, in our DFT code (4 atoms): 25 s on 16 vCPUs (AMD EPYC)."]}